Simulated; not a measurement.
{"material": "AlN with B on 12.5% of the cation sites and Y on 12.5% of the cation sites, stress-free", "series": ["AlN with n B on cation sites and n Y on cation sites, in a cell of 48 formula units, stress-free: the number n changes", "AlN with 6 X on cation sites and 6 Y on cation sites, in a cell of 48 formula units, stress-free: the element X changes", "AlN with 6 B on cation sites and 6 X on cation sites, in a cell of 48 formula units, stress-free: the element X changes"], "method": "Plane-wave PAW DFT in our DFT code, with static nuclei, in a neutral periodic cell of 48 formula units, Al36B6Y6N48. Structures were searched with the learned potential PET-MAD, which also proposed the steps, and relaxed on r²SCAN+rVV10's forces at the k-point (¼, ¼, ¼). Values in r²SCAN, PBEsol and LDA are each relaxed again in that functional, on its own lattice, and HSE06's are single points on the r²SCAN+rVV10 structures. Energies, gaps and charges are taken on four k-points that include Γ, after a search for lower electronic states, which also tries spin in the main method, and in the others if the gap is narrow. A gap is between the last filled and the first empty level there, a defect's included. The smooth cutoff is centred at 570 eV, or 510 eV in HSE06. The cell's size and c/a are free, and it keeps its hexagonal shape. The cations are in one fixed quasi-random arrangement. Coordinations are Hoppe's effective ones, with their weighted bond lengths. The dopants' and vacancies' sites aren't searched again in the reversed state, so it can differ in energy. Uniform reversal is a climbing elastic band on which the columns of atoms along c are held in step. The atoms are otherwise free. A barrier is its top over the starting state. That top wasn't tested for a second unstable direction, so a lower way may lie beside it. The polarisation is half the charge that a reversal moves along c, by Berry phases. Those phases, and the images' and the reversed state's energies, are at (¼, ¼, ¼). The steepest slope is the field along c at which the band's own path would run downhill throughout. Nothing is relaxed in a field, so it only estimates the intrinsic coercive field. Real films switch by nuclei and moving walls, at lower fields. The free path holds no atoms, and its barrier depends on the cell's size. It was searched with PET-MAD, on which its way between the saddles rests. The other methods have only the saddle that is highest in the main one.", "known_errors": ["The checks against measurements give mean differences, for r²SCAN+rVV10 unless another method is named. Our marks were set beforehand. A value's is in brackets, and changes between compositions or stresses have to be within 50% of their size, with 80% going the right way.", "The polarisation, against the remanent one of AlScN, AlBN, AlYN, AlGdN, GaScN and ZnMgO films: 7% off on 15 values (mark 10%); the changes are 37% off; 6 of 6 go the right way. This met our marks.", "The steepest slope of a uniform reversal's energy against its polarisation, in stress-free cells, against alloy films' coercive fields: 4.0 times as large on 9 values (mark 50%). This missed our marks. In clamped AlScN it's 6 times. Films switch by nuclei and moving walls.", "That slope's relative changes, against those of coercive fields: the changes are 39% off; 12 of 14 go the right way. This met our marks.", "Barriers have no measured values. Other dopants weren't checked, nor the effects of vacancies.", "VASP's r²SCAN+rVV10 differs by 1% on 6 barriers (of 228 meV per formula unit on average).", "In undoped crystals, on 24 barriers (of 409 meV per formula unit on average), the differences from the RPA are 3% for r²SCAN+rVV10, 4% for r²SCAN, 8% for PBEsol, 4% for LDA and 2% for HSE06.", "The free path is searched twice, the second time harder, and the lower sound one is kept. ", "Our DFT code warns that the Berry phases' mesh is coarse, but 2×2×4 k-points changed 7 polarisations by 0.2% at most.", "Another quasi-random arrangement of the dopants changed 12 uniform barriers by 4% on average, and 19 meV per formula unit at most."], "starting_state": {"r²SCAN+rVV10": {"a_A": 3.163, "c_A": 4.99, "c_over_a": 1.578, "mean_u": 0.3815, "least_and_most_buckling_of_a_column_A": [0.4, 0.84], "volume_per_cation_site_A3": 21.62, "by_element": {"Al": {"coordination": 3.9, "bond_A": 1.897, "bader_charge_e": 2.49}, "Y": {"coordination": 4.0, "bond_A": 2.2, "bader_charge_e": 1.98}, "B": {"coordination": 3.1, "bond_A": 1.53, "bader_charge_e": 2.24}, "N": {"coordination": 3.0, "bond_A": 1.796, "bader_charge_e": -2.4}}}, "gap_eV": {"r²SCAN+rVV10": 3.1, "HSE06": 3.83}}, "uniform_reversal": {"by the layered hexagonal structure": {"motion": "Each buckled layer flattens, and buckles the other way.", "polarisation_uC_per_cm2": {"r²SCAN+rVV10": 130.4, "r²SCAN": 130.1, "PBEsol": 129.1, "LDA": 130.3}, "steepest_slope_as_a_field_there_and_back_MV_per_cm": {"PBEsol": [52.8, 39.3], "LDA": [50.7, 42.7]}, "no_field": "In r²SCAN+rVV10 and r²SCAN the band takes another way, or is too irregular for one.", "r²SCAN+rVV10": {"anions'_mean_travel_against_the_cations_A": 1.182, "effective_charge_of_an_anion_over_that_travel_e": -2.98, "images": {"charge_switched_uC_per_cm2": [0.0, 0.7, 2.7, 9.3, 18.2, 31.6, 55.3, 85.8, 114.4, 161.2, 199.8, 227.6, 242.4, 253.7, 260.8], "largest_force_left_eV_per_A": 0.06}}, "top": {"r²SCAN+rVV10": {"a_A": 3.367, "c_A": 4.286, "c_over_a": 1.273, "mean_u": 0.4856, "least_and_most_buckling_of_a_column_A": [0.04, 0.09], "volume_per_cation_site_A3": 21.03, "by_element": {"Al": {"coordination": 4.2, "bond_A": 1.938, "bader_charge_e": 2.51}, "Y": {"coordination": 4.6, "bond_A": 2.224, "bader_charge_e": 1.98}, "B": {"coordination": 2.7, "bond_A": 1.488, "bader_charge_e": 2.2}, "N": {"coordination": 3.2, "bond_A": 1.823, "bader_charge_e": -2.4}}}, "gap_eV": {"r²SCAN+rVV10": 2.85, "HSE06": 3.57}}}}, "r²SCAN+rVV10_structure_at_the_top_by_the_layered_hexagonal_structure": {"cell_A": [[10.1, 0.0, 0.0], [0.0, 11.663, 0.0], [0.0, 0.0, 8.571]], "fractional_positions": {"Al": "0.0015 0.0103 0.9781; 0.1593 0.2355 0.9460; 0.0018 0.1656 0.2240; 0.1699 0.4047 0.2149; 0.9955 0.0046 0.4749; 0.1524 0.2553 0.5035; 0.9883 0.1655 0.7271; 0.1672 0.4090 0.7408; 0.0041 0.5018 0.9636; 0.0043 0.6741 0.2316; 0.1606 0.9272 0.2282; 0.0064 0.5029 0.4917; 0.1648 0.7602 0.4880; 0.9810 0.6604 0.7238; 0.1764 0.9452 0.7239; 0.3255 0.1700 0.2832; 0.5059 0.3920 0.1816; 0.5222 0.2426 0.4804; 0.3349 0.4865 0.9668; 0.4790 0.7699 0.9573; 0.4894 0.9313 0.2456; 0.5006 0.7579 0.4872; 0.4939 0.9365 0.6940; 0.8317 0.2433 0.9699; 0.6714 0.1508 0.2347; 0.6768 0.9875 0.4658; 0.8321 0.2459 0.4795; 0.6765 0.1393 0.7059; 0.8388 0.4069 0.7283; 0.6653 0.5033 0.9612; 0.8283 0.7554 0.9635; 0.8396 0.9170 0.2332; 0.6685 0.4975 0.4969; 0.8343 0.7511 0.4877; 0.6487 0.6741 0.7321; 0.8354 0.9162 0.7159", "Y": "0.1764 0.7557 0.9630; 0.4805 0.1997 0.9489; 0.3266 0.6531 0.2428; 0.3578 0.4689 0.4923; 0.8381 0.4186 0.2264; 0.6574 0.6778 0.2206", "B": "0.3047 0.0057 0.9642; 0.2798 0.9844 0.4616; 0.3756 0.1397 0.6297; 0.4975 0.4445 0.7822; 0.3395 0.7226 0.7051; 0.7343 0.0154 0.9841", "N": "0.9962 0.0038 0.2168; 0.1662 0.2418 0.2159; 0.9953 0.1655 0.4698; 0.1500 0.4116 0.4685; 0.9990 0.0009 0.7214; 0.1322 0.2574 0.7230; 0.9914 0.1675 0.9674; 0.1623 0.4099 0.9688; 0.0269 0.5171 0.2140; 0.1533 0.7649 0.2355; 0.0016 0.6702 0.4930; 0.1542 0.9227 0.4643; 0.0032 0.5004 0.7266; 0.2062 0.7817 0.7054; 0.9846 0.6659 0.9503; 0.1707 0.9454 0.9776; 0.3196 0.0077 0.2884; 0.5015 0.2268 0.2202; 0.3331 0.2109 0.4862; 0.5460 0.3914 0.4835; 0.3246 0.0184 0.6186; 0.4995 0.1783 0.6900; 0.2912 0.1248 0.9169; 0.5123 0.4052 0.9587; 0.3424 0.4641 0.2015; 0.4778 0.7772 0.2057; 0.3370 0.6763 0.5019; 0.5204 0.9097 0.4698; 0.3569 0.4492 0.7459; 0.4806 0.7674 0.7237; 0.3498 0.6476 0.9297; 0.4272 0.9346 0.9509; 0.6707 0.9896 0.2264; 0.8306 0.2334 0.2159; 0.6815 0.1528 0.4648; 0.8374 0.4218 0.4939; 0.6740 0.9831 0.7042; 0.8215 0.2435 0.7192; 0.6957 0.1283 0.9629; 0.8330 0.4147 0.9508; 0.6456 0.4941 0.2061; 0.8519 0.7585 0.2144; 0.6635 0.6656 0.4893; 0.8447 0.9118 0.4685; 0.6313 0.5046 0.7391; 0.8268 0.7532 0.7209; 0.6590 0.6822 0.9515; 0.8299 0.9272 0.9677"}}, "run_times": ["one route's r²SCAN+rVV10 relaxations and elastic bands in our DFT code, with starts and steps from PET-MAD (96 atoms): 1,020 s on 8 vCPUs (AMD EPYC).", "a search for paths with PET-MAD, and its r²SCAN+rVV10 saddles in our DFT code, 2 runs (96 atoms): 3,023 to 4,294 s each on 16 vCPUs (AMD EPYC, Intel Xeon).", "r²SCAN+rVV10 single points in our DFT code, with a search for lower electronic states and Bader charges (96 atoms): 874 s on 8 vCPUs (Intel Xeon).", "the phases, bands and saddle relaxed again in r²SCAN, in our DFT code, with steps from PET-MAD (96 atoms): 465 s on 8 vCPUs (Intel Xeon).", "r²SCAN single points in our DFT code, with a search for lower electronic states (96 atoms): 193 s on 8 vCPUs (AMD EPYC 9755).", "the phases, bands and saddle relaxed again in PBEsol, in our DFT code, with steps from PET-MAD (96 atoms): 1,214 s on 8 vCPUs (Intel Xeon).", "PBEsol single points in our DFT code, with a search for lower electronic states (96 atoms): 71 s on 8 vCPUs (Intel Xeon).", "the phases, bands and saddle relaxed again in LDA, in our DFT code, with steps from PET-MAD (96 atoms): 514 s on 8 vCPUs (Intel Xeon).", "LDA single points in our DFT code, with a search for lower electronic states (96 atoms): 68 s on 8 vCPUs (Intel Xeon).", "HSE06 single points in our DFT code, with a search for lower electronic states (96 atoms): 37 s on one H100.", "r²SCAN+rVV10 single points in our DFT code, with a search for lower electronic states and Berry phases (96 atoms): 470 s on 8 vCPUs (Intel Xeon).", "r²SCAN single points in our DFT code, with a search for lower electronic states and Berry phases (96 atoms): 350 s on 8 vCPUs (AMD EPYC).", "PBEsol single points in our DFT code, with a search for lower electronic states and Berry phases (96 atoms): 115 s on 8 vCPUs (Intel Xeon).", "LDA single points in our DFT code, with a search for lower electronic states and Berry phases (96 atoms): 163 s on 8 vCPUs (Intel Xeon)."]}